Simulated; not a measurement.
{"formula": "La3Pt4Al2", "space_group": "C2/m", "property": "Bader charges", "method": {"name": "r²SCAN, with Bader's analysis of the density", "program": "our DFT code", "known_error": "In our tests on over 100 crystals, our DFT code's and VASP's mean charges of an element differed by 0.01 e in the median, and by about 0.3 e at most, in perchlorates, where our DFT code's match a calculation with all the electrons."}, "notes": ["Sites are numbered by element in the order of the structure's list, and are given only where an element's atoms differ by 0.05 e or more.", "A Bader charge is not an oxidation state: in a salt it's usually smaller, and in an alloy it also counts how the atoms share the space.", "Our own script averages the atoms' charges, and gives any maximum of the density on a bond between two like atoms of a non-metal or metalloid to those atoms.", "Electrons between the atoms, as in an electride, count as an atom's unless the density has a maximum there.", "The values leave out spin–orbit coupling."], "values": {"mean_charges_e": {"La": 1.57, "Pt": -2.03, "Al": 1.7}, "charges_of_unlike_sites_e": {"La1": 1.64, "La2": 1.53, "Pt1": -2.4, "Pt2": -1.65}, "mean_basin_volumes_Å3": {"La": 21.1, "Pt": 30.1, "Al": 8.5}}, "structure": {"cell": {"a": 11.645, "b": 4.271, "c": 8.898, "beta": 114.8}, "sites": [["La", "2a", 0, 0, 0], ["La", "4i", 0.3698, 0, 0.297], ["Pt", "4i", 0.0923, 0, 0.4166], ["Pt", "4i", 0.2937, 0, 0.9187], ["Al", "4i", 0.3233, 0, 0.6487]], "relaxed_in": "r²SCAN", "starting_structure": "a calculated one from the Alexandria database"}, "ground_state": {"method": "r²SCAN", "program": "our DFT code", "energy_above_hull_meV_per_atom": 50, "magnetic_order": "none"}, "run_times": {"this_property": ["Our DFT code, r²SCAN single point with Bader charges (9 atoms, 480 k-points): 19 s on 16 vCPUs (AMD EPYC)."]}}